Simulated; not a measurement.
{"title": "On fluorinated α-Al₂O₃(0001), with 15.3 F per nm², one Al atom takes 2 CH₃CN", "sort": "ligand addition", "process": "A model of a step in thermal atomic layer etching. Materials and reagents are varied systematically, so this pair needn't be a known or workable etch.", "surface": "fluorinated α-Al₂O₃(0001), with 15.3 F per nm². The reacting atom is one of the top Al atoms, chosen for its bonds to F. It starts with 3 O and 3 F as neighbours, of which no F is terminal.", "notation": "Each energy is that of its equation's right side less the left, so it's negative where energy is released. What isn't in square brackets is a gas.", "series": [{"series": "On fluorides and fluorinated surfaces, a metal atom takes 2 CH₃CN", "what_changes": "the surface", "here": "fluorinated α-Al₂O₃(0001), with 15.3 F per nm²"}, {"series": "On fluorinated α-Al₂O₃(0001), with 15.3 F per nm², one Al atom takes 2 of a neutral base", "what_changes": "the ligand", "here": "CH₃CN"}, {"series": "On fluorinated α-Al₂O₃(0001), with 15.3 F per nm², one Al atom takes one CH₃CN after another", "what_changes": "their number", "here": 2}], "method": {"slab": "The slab was cut from the bulk crystal, with 4 Al–O₃–Al layers, of which the lowest is held. Each outer Al and its three O were replaced by three F. Its back has the same ending, which is held too. For this record DFT relaxed all but the 28 held atoms of the slab's 126 (Al₄₂O₄₂F₄₂), in a periodic cell of 12.58 by 12.58 Å at 120° (1.37 nm²) that is 25 Å high.", "dft": "Plane-wave PAW DFT in our DFT code, with a cutoff of 570 eV (around which the plane waves fade out), the Γ point alone, Gaussian smearing of 0.02 eV and a dipole correction. Each gas is one molecule in a box, at the same cutoff. Structures were converged on r²SCAN+rVV10's own forces, to 0.03 eV/Å unless a doubt says otherwise, by our optimiser, in which a learned potential only chooses the next point. Each energy is then a single point with a search for lower electronic states, magnetic ones included. The values in HSE06-D3(BJ), rev-vdW-DF2, RPBE and ωB97M-V are such single points on r²SCAN+rVV10's structures, and not those methods' own minima or saddles. RPBE has no dispersion term, so can put a state that dispersion binds, as it does a large adsorbed molecule, far too high.", "search": "Each changed surface was searched with the potential PET-MAD-S 1.6, learned from r²SCAN without spin, with D3(BJ) added, in 240 to 480 relaxations from random starts, short hot dynamics, ligands placed anew and hops of anions. Only forms in which every ligand is whole and bonded to the reacting atom, and no other metal atom has moved by over 1.6 Å, were counted. Those counts include a deeper search, from new starts and with more moves of anions, for the surface with 2 CH₃CN on its Al atom and the surface without its Al atom and 3 F. The vacancy was also searched without the limit on moves, which gained 0.1 eV at most. Molecules' shapes and spins were searched with the learned potential OrbMol-v2. DFT relaxed the lowest one or few of each, and its own lowest is given. A lower form may exist."}, "known_errors": ["This sort of step hasn't been checked against measurements on surfaces.", "A search with twice the effort and another seed led DFT to a form of one of the changed surfaces over 0.1 eV lower in 11 of 46 repeated cases (by up to 1.33 eV). Those repeats were made without any deeper search. On halides, slabs with 1.5 to 2.1 times the atoms changed 12 cases' energies by 0.076 eV on average (2.1% of their mean size), and by at most 0.22. VASP, on the same structures and where it found the same total moments, changed 26 cases' energies by 0.035 eV on average (1.3% of their mean size), and by at most 0.18. A finer k-mesh changed 24 cases' energies by 0.007 eV on average (0.2% of their mean size), and by at most 0.08.", "With two or more ligands on the atom, one search alone can miss a far lower form. ", "Molecules and crystals passed our check of the changes between like cases, against measured or tabulated enthalpies, which include the vibrations that these energies lack. r²SCAN+rVV10's mean errors, with their shares of the enthalpies' mean size, were 0.17 eV (5%) for 19 sublimations of halides, 0.10 eV (9%) for 13 gaseous dimers and adducts, 0.31 eV (33%) for 9 gas reactions that each exchange two to four F for Cl (half of it from InF₃ alone) and 0.33 eV (35%) for 4 reactions that form gaseous acetylacetonates. In the first two groups its values mostly lie above the enthalpies. On r²SCAN+rVV10's structures the four shares were 4, 8, 50 and 52% in HSE06-D3(BJ); 11, 10, 39 and 46% in rev-vdW-DF2; 43, 42, 41 and 53% in RPBE; 4, 5, 35 and 24% in ωB97M-V.", "Energies are electronic ones, extrapolated to no smearing, with no zero-point, thermal or entropy terms and no spin–orbit coupling. They hold for this slab and coverage, and the slab's size wasn't varied for this case.", "These are differences between minima. No barrier was calculated, nor any decomposition of the ligands, and each gas is the one written molecule, though some would condense or form larger ones."], "doubts": ["Its metal atoms are sixfold, under a closed layer of bridging F, so it's probably far less reactive than a rough fluorinated surface."], "values": [{"quantity": "energy to take up the last ligand", "definition": "[the surface with 1 CH₃CN on its Al atom] + CH₃CN → [the surface with 2 CH₃CN on its Al atom]", "eV": {"r²SCAN+rVV10": -1.31, "HSE06-D3(BJ)": -1.13, "rev-vdW-DF2": -1.04, "RPBE": -0.12, "ωB97M-V": -1.24}, "agreement": "The 4 methods with dispersion agree on the sign, and span 0.27 eV, or 21% of r²SCAN+rVV10's value. RPBE, without dispersion, has the same sign as r²SCAN+rVV10."}, {"quantity": "energy for the atom to leave with its ligands", "definition": "[the surface with 2 CH₃CN on its Al atom] → [the surface without its Al atom and 3 F] + AlF₃(CH₃CN)₂", "eV": {"r²SCAN+rVV10": 3.08, "HSE06-D3(BJ)": 2.79, "rev-vdW-DF2": 2.45, "RPBE": 0.37, "ωB97M-V": 3.01}, "agreement": "The 4 methods with dispersion agree on the sign, and span 0.63 eV, or 20% of r²SCAN+rVV10's value. RPBE, without dispersion, has the same sign as r²SCAN+rVV10."}, {"quantity": "energy for the atom to leave as its plain halide", "definition": "[the starting surface] → [the surface without its Al atom and 3 F] + AlF₃", "eV": {"r²SCAN+rVV10": 4.86, "HSE06-D3(BJ)": 4.6, "rev-vdW-DF2": 4.01, "RPBE": 2.45, "ωB97M-V": 4.67}, "agreement": "The 4 methods with dispersion agree on the sign, and span 0.85 eV, or 17% of r²SCAN+rVV10's value. RPBE, without dispersion, has the same sign as r²SCAN+rVV10."}, {"quantity": "energy of the whole removal from this site", "definition": "[the starting surface] + 2 CH₃CN → [the surface without its Al atom and 3 F] + AlF₃(CH₃CN)₂", "eV": {"r²SCAN+rVV10": 2.89, "HSE06-D3(BJ)": 2.76, "rev-vdW-DF2": 2.28, "RPBE": 1.13, "ωB97M-V": 2.85}, "agreement": "The 4 methods with dispersion agree on the sign, and span 0.61 eV, or 21% of r²SCAN+rVV10's value. RPBE, without dispersion, has the same sign as r²SCAN+rVV10."}], "notes": ["In the search for the surface with 1 CH₃CN on its Al atom, the learned potential met a form 1.27 eV below its own lowest, in which a ligand was no longer bonded to the reacting atom, and which DFT didn't calculate. That form was passed over, so the state may be metastable.", "With 1 CH₃CN, the Al atom has moved 2.1 Å from its site, and is already partly removed.", "In the search for the surface with 2 CH₃CN on its Al atom, the learned potential met a form 0.28 eV below its own lowest, in which a ligand was no longer bonded to the reacting atom, and which DFT didn't calculate. That form was passed over, so the state may be metastable.", "With 2 CH₃CN, the Al atom has moved 1.7 Å from its site, and is already partly removed.", "In r²SCAN+rVV10 the first CH₃CN's uptake costs 1.13 eV. So the state with one may be a forced one, or have a lower form, which makes the second's uptake look stronger."], "states": {"about": "All of these are r²SCAN+rVV10's, unless a key names another method. An atom's number is its place in the cell, and a bonded neighbour is any atom within about 1.3 times the sum of the covalent radii. A slab's gap and edges are those of the whole thin slab at its k-points, surface states and underside included, so they aren't the material's own. Where a molecule has no bound empty level, its LUMO is a state of its box. The dipole is the whole cell's, and is positive where its positive end is on top. Numbers differ from state to state. Positions are those of the reacting atom, its ligands and their bonded neighbours, or of the atoms around a vacancy, with the vacuum along +z.", "each": [{"state": "the starting surface", "formula": "Al₄₂O₄₂F₄₂", "bonded_neighbours_Å": {"Al104": "F113 1.76, F116 1.76, F120 1.76, O79 1.92, O74 1.92, O73 1.92"}, "bonds_that_tie_it_to_the_surface_Å": {"Al104": [1.76, 1.76, 1.76, 1.92, 1.92, 1.92]}, "bader_charges_e": {"Al104": 2.62}, "gap_eV": {"r²SCAN+rVV10": 7.71, "HSE06-D3(BJ)": 8.7}, "band_edges_from_the_vacuum_eV": {"r²SCAN+rVV10": {"highest_filled": -9.32, "lowest_empty": -1.61}, "HSE06-D3(BJ)": {"highest_filled": -10.19, "lowest_empty": -1.5}}, "dipole_e_Å": -0.04, "positions_Å": "O73 1.11 0.96 10.24; O74 0.28 -1.44 10.24; O79 -1.39 0.48 10.24; Al104 0.00 0.00 11.48; F113 1.52 -0.31 12.31; F116 -1.03 -1.15 12.31; F120 -0.49 1.47 12.31"}, {"state": "the surface with 1 CH₃CN on its Al atom", "formula": "Al₄₂C₂H₃NO₄₂F₄₂", "other_starts_relaxed_by_dft_lie_higher_by_eV": [0.0], "bonded_neighbours_Å": {"Al104": "F120 1.63, F113 1.69, F116 1.69, N127 1.91"}, "bonds_that_tie_it_to_the_surface_Å": {"Al104": [1.69, 1.69]}, "ligands'_bonds_to_metal_atoms_Å": ["CH₃CN: N127–Al104 1.91"], "rise_from_its_starting_place_Å": 1.93, "bader_charges_e": {"Al104": 2.62, "N127": -1.53, "sum over the ligands": 0.06}, "gap_eV": {"r²SCAN+rVV10": 4.67, "HSE06-D3(BJ)": 6.06}, "dipole_e_Å": 1.24}, {"state": "the surface with 2 CH₃CN on its Al atom", "formula": "Al₄₂C₄H₆N₂O₄₂F₄₂", "bonded_neighbours_Å": {"Al104": "F116 1.70, F113 1.72, F120 1.73, N127 1.98, N133 1.99"}, "bonds_that_tie_it_to_the_surface_Å": {"Al104": [1.7, 1.72, 1.73]}, "ligands'_bonds_to_metal_atoms_Å": ["CH₃CN: N127–Al104 1.98", "CH₃CN: N133–Al104 1.99"], "rise_from_its_starting_place_Å": 1.68, "bader_charges_e": {"Al104": 2.63, "N127": -1.5, "N133": -1.49, "sum over the ligands": 0.09}, "gap_eV": {"r²SCAN+rVV10": 4.15, "HSE06-D3(BJ)": 5.48}, "band_edges_from_the_vacuum_eV": {"r²SCAN+rVV10": {"highest_filled": -5.6, "lowest_empty": -1.44}, "HSE06-D3(BJ)": {"highest_filled": -6.51, "lowest_empty": -1.03}}, "dipole_e_Å": 2.27, "positions_Å": "Al104 -0.06 -0.06 13.15; F113 1.48 -0.26 12.42; F116 -1.10 -1.18 12.42; F120 -0.41 1.46 12.41; N127 -1.35 0.51 14.56; C128 -2.43 0.79 14.80; C129 -3.80 1.14 15.06; H130 -4.00 1.12 16.13; H131 -3.98 2.14 14.65; H132 -4.44 0.44 14.53; N133 0.71 -1.27 14.53; C134 1.22 -2.27 14.77; C135 1.85 -3.52 15.04; H136 2.14 -3.58 16.08; H137 1.15 -4.33 14.79; H138 2.73 -3.62 14.39"}, {"state": "CH₃CN", "formula": "C₂H₃N", "bader_charges_e": {"N1": -1.26}}, {"state": "the surface without its Al atom and 3 F", "formula": "Al₄₁O₄₂F₃₉", "bonded_neighbours_Å": {"O74": "Al96 1.75, Al70 1.79, Al62 1.88", "O79": "Al92 1.75, Al69 1.79, Al62 1.88", "O73": "Al95 1.75, Al67 1.79, Al62 1.88", "Al96": "O74 1.75, O78 1.82, O83 1.86, F112 1.85, F118 1.86", "Al92": "O79 1.75, O76 1.82, O82 1.86, F106 1.85, F116 1.86", "Al95": "O73 1.75, O81 1.82, O88 1.86, F115 1.85, F111 1.86", "F116": "Al103 1.78, Al92 1.86", "F111": "Al99 1.78, Al95 1.86"}, "gap_eV": {"r²SCAN+rVV10": 6.72, "HSE06-D3(BJ)": 7.78}, "dipole_e_Å": 0.28, "positions_Å": "O73 7.45 11.89 10.23; O74 6.58 9.39 10.23; O79 4.84 11.39 10.23; Al92 4.46 12.93 10.98; Al95 8.96 11.46 10.98; Al96 5.44 8.29 10.98; F111 8.82 12.80 12.26; F116 3.37 12.13 12.26"}, {"state": "AlF₃(CH₃CN)₂", "formula": "AlC₄H₆N₂F₃", "bonded_neighbours_Å": {"Al1": "F3 1.67, F4 1.67, F2 1.67, N5 2.08, N11 2.08"}, "bader_charges_e": {"Al1": 2.62, "F2": -0.89, "F3": -0.89, "F4": -0.89, "N5": -1.38, "N11": -1.37}, "homo_lumo_gap_eV": {"r²SCAN+rVV10": 6.74, "HSE06-D3(BJ)": 8.03}, "positions_Å": "Al1 11.02 7.93 9.16; F2 10.84 8.98 10.45; F3 12.30 8.12 8.09; F4 9.93 6.68 8.93; N5 12.19 6.68 10.33; C6 12.83 5.99 10.99; C7 13.63 5.12 11.81; H8 14.59 4.94 11.33; H9 13.79 5.58 12.79; H10 13.12 4.16 11.95; N11 9.85 9.18 7.98; C12 9.21 9.87 7.33; C13 8.40 10.74 6.52; H14 8.58 10.54 5.46; H15 8.65 11.78 6.73; H16 7.34 10.58 6.74"}, {"state": "AlF₃", "formula": "AlF₃", "bonded_neighbours_Å": {"Al1": "F4 1.63, F3 1.63, F2 1.63"}, "bader_charges_e": {"Al1": 2.6, "F4": -0.87}}]}, "run_times": ["r²SCAN+rVV10 relaxation in our DFT code, with the learned potential PET-MAD choosing the steps, 6 runs (122 to 138 atoms): 31 to 97 s each on 16 vCPUs (AMD EPYC).", "r²SCAN+rVV10 single point in our DFT code, with a search for lower electronic states, 6 runs (122 to 138 atoms): 44 to 151 s each on 16 vCPUs (AMD EPYC, Intel Xeon).", "search for low forms with the learned potential PET-MAD and D3(BJ), 7 runs (122 to 138 atoms): 1,140 to 4,270 s each on 16 vCPUs (AMD EPYC, Intel Xeon).", "search for low forms with the learned potential PET-MAD and D3(BJ) (126 atoms): 1,660 s on 32 vCPUs (Intel Xeon).", "rev-vdW-DF2 single point in our DFT code, with a search for lower electronic states, 5 runs (122 to 138 atoms): 33 to 85 s each on 16 vCPUs (AMD EPYC, Intel Xeon).", "RPBE single point in our DFT code, with a search for lower electronic states, 5 runs (122 to 138 atoms): 23 to 163 s each on 16 vCPUs (AMD EPYC, Intel Xeon).", "HSE06-D3(BJ) single point in our DFT code, with a search for lower electronic states, 3 runs (122 to 126 atoms): 11 to 13 s each on one H200.", "ωB97M-V single point in our DFT code, with a search for lower electronic states, 3 runs (122 to 126 atoms): 25 to 26 s each on one H200.", "HSE06-D3(BJ) single point in our DFT code, with a search for lower electronic states, 2 runs (132 to 138 atoms): 15 to 18 s each on one H100.", "ωB97M-V single point in our DFT code, with a search for lower electronic states, 2 runs (132 to 138 atoms): 25 to 35 s each on one H100.", "search for a molecule's low forms with the learned potential OrbMol-v2, 3 runs (4 to 16 atoms): 13 to 70 s each on 8 vCPUs (AMD EPYC).", "r²SCAN+rVV10 relaxation of a molecule in our DFT code, with the learned potential OrbMol-v2 choosing the steps, 3 runs (4 to 16 atoms): 13 to 71 s each on 16 vCPUs (AMD EPYC).", "r²SCAN+rVV10 single point of a molecule in our DFT code, with a search for lower electronic states, 2 runs (4 to 6 atoms): 29 to 62 s each on 8 vCPUs (AMD EPYC, Intel Xeon).", "rev-vdW-DF2 single point of a molecule in our DFT code, with a search for lower electronic states, 2 runs (4 to 6 atoms): 18 to 24 s each on 8 vCPUs (AMD EPYC).", "RPBE single point of a molecule in our DFT code, with a search for lower electronic states, 2 runs (4 to 6 atoms): 10 to 12 s each on 8 vCPUs (AMD EPYC).", "HSE06-D3(BJ) single point of a molecule in our DFT code, with a search for lower electronic states, 2 runs (4 to 6 atoms): 20 to 26 s each on 8 vCPUs (AMD EPYC).", "a run of our DFT code that needed more memory (6 atoms): 226 s on 8 vCPUs (Intel Xeon).", "ωB97M-V single point of a molecule in our DFT code, with a search for lower electronic states, 2 runs (6 to 16 atoms): 77 to 245 s each on 16 vCPUs (AMD EPYC).", "r²SCAN+rVV10 single point of a molecule in our DFT code, with a search for lower electronic states (16 atoms): 30 s on 16 vCPUs (AMD EPYC).", "rev-vdW-DF2 single point of a molecule in our DFT code, with a search for lower electronic states (16 atoms): 45 s on 16 vCPUs (Intel Xeon).", "RPBE single point of a molecule in our DFT code, with a search for lower electronic states (16 atoms): 34 s on 16 vCPUs (AMD EPYC).", "HSE06-D3(BJ) single point of a molecule in our DFT code, with a search for lower electronic states (16 atoms): 72 s on 16 vCPUs (Intel Xeon).", "ωB97M-V single point of a molecule in our DFT code, with a search for lower electronic states (4 atoms): 63 s on 8 vCPUs (AMD EPYC)."]}